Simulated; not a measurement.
{"formula": "CoPt3", "space_group": "Pm-3m", "property": "the elastic constants, and the bulk, shear and Young's moduli", "method": {"name": "small strains, starting from the crystal as relaxed in BEEF-vdW", "program": "VASP 6.6.1", "run_in": "BEEF-vdW", "as_run": ["VASP strained the relaxed crystal, in BEEF-vdW."], "in_general": "The cell is strained slightly along each independent direction, its atoms are relaxed, and the elastic constants are read from the stresses, in the ground state's own method and magnetic order. The moduli are Hill's means for a dense polycrystal at 0 K. They say how a perfect crystal gives at first, and nothing of when it yields or breaks. Our DFT code, VASP or ABINIT gives the forces and stresses, and our own scripts fit the constants to them. Outside our DFT code they also relax the atoms, and they correct VASP's stress for its cutoff."}, "notes": ["VASP strained the relaxed crystal, in BEEF-vdW."], "structure": {"cell": {"a": 3.916}, "sites": [["Co", "1a", 0, 0, 0], ["Pt", "3c", 0, 0.5, 0.5]], "relaxed_in": "BEEF-vdW", "starting_structure": "a measured one from the Crystallography Open Database"}, "values": {"bulk_modulus_in_GPa": 205, "shear_modulus_in_GPa": 85, "Young's_modulus_in_GPa": 223}, "notes_on_the_results": {"notes": ["Elastic constants in GPa (atoms relaxed under strains of about 2%): C₁₁ = 285, C₁₂ = 165, C₄₄ = 106.", "A polycrystal, by Hill's mean: bulk modulus 205 GPa, shear modulus 84.6 GPa, Young's modulus 223 GPa, Poisson's ratio 0.32."]}, "run_times": {"this_calculation": ["The learned potential PET-OMat, finite-difference Hessian to precondition DFT's relaxation, 3 runs (4 atoms): 2 s each on 4 vCPUs (AMD EPYC), summing to 6 s.", "VASP, BEEF-vdW relaxation in a fixed cell for the elastic constants, 3 runs (4 atoms, 19×19×19 k-mesh, spin-polarised, 1 step): 14 to 77 min each on 16 vCPUs, summing to 2.6 h.", "Together these used 42 vCPU-hours."]}}